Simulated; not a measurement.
{"formula": "BaZn(CO3)F2", "space_group": "P6_3/m", "property": "point defect", "of": {"defect": "Zn vacancy"}, "method": {"name": "HSE06 supercell at one k-point, with the atoms held where r²SCAN left them after a search in PBEsol, and corrected for its size", "program": "VASP 6.6.1, with our DFT code for the band gap and the permittivities, and pydefect 0.10.1 for the correction", "known_error": "This sort of defect wasn't checked systematically, but donors' levels deeper than 0.1 eV were 0.3 eV from measured ones on average, and anion vacancies' 0.5 eV; it binds localised holes less deeply than our study in r²SCAN, by up to 2 eV in the widest gaps."}, "notes": ["Charges from +4 to −2 were calculated, in a supercell of 64 atoms whose images lie 9.7 Å apart. There, at one mean-value k-point, away from Γ, VASP relaxed 29 defect structures with PBEsol, and then, with r²SCAN, the best at each charge that the defect held. A relaxation stops, often at its first step in the second functional, once it is predicted to gain under 4 meV more in the first or 8 meV in the second, and that gain is counted. One that runs out of steps may have up to 50 meV left. The size correction (after Kumagai and Oba) uses a static permittivity of 7.8 to 11.6 by axis.", "Only the nearest neighbours are listed, so longer bonds may be left out.", "The remaining notes are on the crystal's structure and ground state.", "The gap in r²SCAN is typically 20 to 30% too narrow, by our tests."], "caution": "Some of these results are doubtful; see the notes after them.", "structure": {"cell": {"a": 4.853, "c": 9.812}, "sites": [["Ba", "2b", 0, 0, 0], ["Zn", "2c", "1/3", "2/3", 0.25], ["C", "2d", "2/3", "1/3", 0.25], ["O", "6h", 0.3777, 0.1036, 0.25], ["F", "4f", "1/3", "2/3", 0.0456]], "relaxed_in": "r²SCAN", "starting_structure": "a measured one from the Crystallography Open Database"}, "values": {"host_band_gap_eV": 7.14, "stable_charges": null, "transition_levels": [{"charges": "+2/+1", "above_valence_band_eV": null, "below_conduction_band_eV": null}, {"charges": "+1/-1", "above_valence_band_eV": null, "below_conduction_band_eV": null}, {"charges": "-1/-2", "above_valence_band_eV": 1.45, "below_conduction_band_eV": 5.7}]}, "ground_state": {"method": "r²SCAN", "program": "our DFT code", "energy_above_hull_meV_per_atom": 0, "magnetic_order": "none"}, "notes_on_the_results": {"notes": ["VASP then ran HSE06 on five of the defect's structures and on the perfect cell, with the atoms held. Those are the states that were stable in r²SCAN or might become so, and the hybrid hasn't tested any other charge. The valence-band top is the perfect cell's highest level, moved by r²SCAN's step from its k-point to the true top, and the gap of 7.1 eV is HSE06's by our DFT code.", "As the Fermi level rises through the gap, the defect's charge seems to go from +2 to +1, then −1, then −2. (+2/+1) isn't settled, and came out 0.56 eV above the valence-band top and 6.58 eV below the conduction-band bottom. (+1/−1) isn't settled: at a charge of 0, a further hole may well be held like the one before it, but this method can't show by how much. Whatever that state's energy, the charges +1 and −1 cross 1.01 eV above the valence-band top and 6.13 eV below the conduction-band bottom, so the acceptor level is at least that deep. The charge of +1 may not be stable at all, since the state at a charge of 0 may lie lower. (−1/−2) lies 1.45 eV above the valence-band top and 5.70 eV below the conduction-band bottom.", "Counting from the valence-band top, the study from r²SCAN's energies, in the same gap, has (+2/−1) unsettled at 0.61 eV; (−1/−2) at 2.44 eV. That study's energy at a charge of −1 isn't plain r²SCAN's, whose self-interaction tends to spread a carrier. The trapped hole's energy is taken from its orbital, as calculated in the same structure without that carrier. Not all of that study's levels are settled.", "At a charge of −2, its 2 nearest F (at first 2.01 Å away) move about 0.35 Å outwards, and its 3 nearest O (at first 2.02 Å away) move about 0.1 Å outwards. At a charge of −1, with one unpaired electron and 62% of the atoms' spin on one O, its 2 nearest F (at first 2.01 Å away) move about 0.3 Å outwards, and its 3 nearest O (at first 2.02 Å away) move by up to 0.2 Å outwards. At a charge of +1, with one unpaired electron and 74% of the atoms' spin on one O, one O atom nearby moves 2.3 Å, into the empty site, and then has 1 O at 1.37 Å, while one other O atom moves 2.0 Å towards the site. At a charge of +2, one O atom nearby moves 2.3 Å, into the empty site, and then has 1 O at 1.35 Å, while one other O atom moves 1.9 Å towards the site.", "At a charge of +1, HSE06 leaves a force of 1.0 eV/Å, net of any in the perfect cell, on an atom, so that state might gain up to some tenths of an eV by relaxing. With self-interaction taken out, the study in r²SCAN traps a hole 2.44 eV from the valence-band top, at a charge of −1. Methods can differ by half an eV or more on such a carrier, even on one structure.", "At a charge of +2 and +1 at least one starting structure didn't settle, or rearranged the whole cell, and is left out. At a charge of 0 or above, the vacancy's holes can bond the anions around it in many ways. So further starting structures brought those anions together, or moved one towards the empty site. The most promising new structures, if any, were also relaxed in r²SCAN, and count where it finds them clearly lower. A still lower one isn't ruled out.", "HSE06 often makes so wide a gap too narrow, by a few tenths of an eV or, in the widest, by over 2 eV, so levels may lie further from one edge or both than is given, and one just inside the true gap may be missed."]}, "run_times": {"this_property": ["Our DFT code, r²SCAN single point (16 atoms, 75 k-points): 8 s on 4 vCPUs (AMD EPYC).", "Our DFT code, HSE06 single point with band energies (16 atoms, 32 k-points, bands at 1 k-point): 26 s on 16 vCPUs (AMD EPYC).", "Our DFT code, r²SCAN single point with band energies (16 atoms, 108 k-points, bands at 4 k-points): 12 s on 4 vCPUs (AMD EPYC).", "Our DFT code, r²SCAN DFPT Γ-point phonons, permittivity and Born charges with their ground state (16 atoms, 75 k-points, further k-points of its own for the field's response): 21 s on 16 vCPUs (AMD EPYC).", "pydefect, finite-size charge corrections, 40 runs: 2 to 8 s each on 4 vCPUs, summing to 1.7 min.", "Its runs, timed or not, include those on the perfect crystal, and the semilocal search for the defect's structures."]}}